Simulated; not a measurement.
{"formula": "YRh2GaSi", "space_group": "P4/nmm", "property": "band gap", "method": {"name": "HSE06, without phonons or spin–orbit coupling", "program": "dft", "known_error": "In our tests HSE06 closed several narrow gaps, of up to 0.3 eV, and an optical one of 0.75 eV. A zero can also be false where the real crystal has a lower symmetry."}, "values": {"band_gap_eV": 0.0}, "structure": {"origin_choice": 2, "cell": {"a": 4.084, "c": 10.15}, "sites": [["Y", "2c", 0.25, 0.25, 0.2479], ["Rh", "2a", 0.75, 0.25, 0], ["Rh", "2c", 0.25, 0.25, 0.6459], ["Ga", "2b", 0.75, 0.25, 0.5], ["Si", "2c", 0.25, 0.25, 0.8762]], "relaxed_in": "r²SCAN", "starting_structure": "a calculated one from the Open Quantum Materials Database"}, "ground_state": {"method": "r²SCAN", "program": "dft", "energy_above_hull_meV_per_atom": 0, "band_gap_eV": 0.0, "magnetic_order": "none"}, "run_times": {"this_property": ["HSE06 single point with band energies (10 atoms, 147 k-points, bands at 8 k-points): 48 s on 16 vCPUs (Intel Xeon)."]}}